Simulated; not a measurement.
{"formula": "MgHg2CdSe4", "space_group": "I-42m", "property": "second-order optical susceptibility", "method": {"name": "r²SCAN perturbation theory to third order, for the electrons at low frequency with the ions held, on the structure from r²SCAN+rVV10", "program": "The DFT code, with our own scripts for the figures over directions", "known_error": "The error of these figures isn't known, since our tests against measurement counted no such run."}, "notes": ["The response has local fields but no excitons, and keeps r²SCAN's own gap, which is about 0.7 eV on its k-mesh, though a mesh can miss the band edges.", "A direction in square brackets is a lattice vector's.", "The values leave out spin–orbit coupling.", "The remaining notes are on the crystal's structure and ground state.", "Without spin–orbit coupling, a narrow gap in r²SCAN+rVV10 of a compound of Sb, Te, Hg or Tl can be too wide as well as too narrow."], "caution": "Some of these results are doubtful; see the notes after them.", "structure": {"cell": {"a": 6.097, "c": 12.075}, "sites": [["Mg", "2a", 0, 0, 0], ["Hg", "4d", 0, 0.5, 0.25], ["Cd", "2b", 0, 0, 0.5], ["Se", "8i", 0.2445, 0.2445, 0.1208]], "relaxed_in": "r²SCAN+rVV10", "starting_structure": "a calculated one from the Alexandria database"}, "values": {"powder_d_pm_per_V": null, "largest_d_with_pump_and_harmonic_polarised_alike_pm_per_V": null}, "ground_state": {"method": "r²SCAN+rVV10", "program": "dft", "energy_above_hull_meV_per_atom": 28, "magnetic_order": "none"}, "notes_on_the_results": {"notes": ["This run failed a check, so its figures are only in these notes, as calculated, and aren't given as values. In r²SCAN+rVV10 the least direct gap is only 0.64 eV, under our limit of 0.7 eV, below which a response of third order depends strongly on the gap, and may not be converged.", "d = χ⁽²⁾/2 in pm/V, with x, y and z along a, b and c: d₁₄ = +67.0, and symmetry gives the rest.", "Kurtz and Perry's root mean square over orientations, as for a powder, is 56.6 pm/V. With the pump and its harmonic polarised alike, d reaches 77.3 pm/V, along [221].", "The electrons' refractive index at low frequency is 2.797 for light polarised across c and 2.732 along it. Miller's ratio, the powder's d over the cube of the mean susceptibility of 6.70, is 0.188 pm/V. The run bounds its own numerical error at 0.12 pm/V in an entry of d."]}, "run_times": {"this_property": ["r²SCAN DFPT Raman tensors and χ⁽²⁾ with their ground state (8 atoms, 4×4×4 k-mesh, 7×7×7 k-mesh for the density and further k-points of its own for the field's response): 7.7 min on 16 vCPUs (AMD EPYC)."]}}